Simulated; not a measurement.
{"formula": "Ba3SiSe5", "space_group": "Pnma", "property": "refractive index and optical absorption", "method": {"name": "r²SCAN+rVV10 by independent particles, moved to HSE06's gap, without excitons, local fields, phonons or spin–orbit coupling", "program": "dft", "known_error": "In our tests on 54 crystals with direct gaps over 1.2 eV, it missed the refractive index measured below the gap by 3% on average, while Abbe numbers were about a quarter too high, and absorption near the edge was often only half the measured."}, "notes": ["The onsets share the error of HSE06's gap. In our tests on 150 semiconductors to which it gave 1 to 4 eV, HSE06 missed the measured gap by 0.3 eV on average, and was up to about 1 eV too narrow in ionic ones.", "The remaining notes are on the crystal's structure and ground state.", "The gap in r²SCAN+rVV10 is typically 20 to 30% too narrow, by our tests."], "caution": "Some of these results are doubtful; see the notes after them.", "structure": {"cell": {"a": 12.406, "b": 9.864, "c": 8.888}, "sites": [["Ba", "4c", 0.02, 0.25, 0.1125], ["Ba", "8d", 0.1819, 0.017, 0.5742], ["Si", "4c", 0.3996, 0.25, 0.8066], ["Se", "4c", 0.219, 0.25, 0.8482], ["Se", "4c", 0.2647, 0.25, 0.3157], ["Se", "4c", 0.498, 0.25, 0.0189], ["Se", "8d", 0.0558, 0.561, 0.1809]], "relaxed_in": "r²SCAN+rVV10", "starting_structure": "a calculated one from the Open Quantum Materials Database"}, "values": {"refractive_index_at_long_wavelengths": 2.35, "electronic_permittivity": 5.52, "refractive_index_at_589_nm": 2.48, "refractive_index_at_589_nm_by_polarisation": {"along a": 2.5, "along b": 2.48, "along c": 2.45}, "birefringence_at_long_wavelengths": 0.034, "birefringence_at_589_nm": 0.047, "abbe_number": 14, "onset_of_direct_absorption_at_1_per_μm_eV": 3.27, "onset_above_band_gap_eV": 0.17, "onset_of_direct_absorption_at_10_per_μm_eV": 3.82, "direct_absorption_at_589_nm_per_μm": 0, "efficiency_of_an_ideal_solar_cell_0.5_μm_thick_by_direct_absorption_percent": 2.3}, "ground_state": {"method": "r²SCAN+rVV10", "program": "dft", "energy_above_hull_meV_per_atom": 0, "magnetic_order": "none"}, "notes_on_the_results": {"notes": ["Every transition is moved up by 0.47 eV, which makes the least direct gap 3.17 eV, as in HSE06. The band gap in HSE06 is 3.10 eV, and without phonons nothing is absorbed between the two.", "The transition across r²SCAN+rVV10's least direct gap, at Γ, is weak: its Kane energy 2|p|²/m is 0.06 eV, as a mean over polarisations (0.00 along a, 0.00 along b and 0.19 along c). That is summed over the 2 transitions within about 0.03 eV of the lowest. The first transition at that point whose mean Kane energy is 1 eV or more lies 0.40 eV higher.", "Some polarisation reaches 1 per μm at 3.25 eV, and at 3.52 eV all of them do, a spread of 0.27 eV. By axis, it is first reached at 3.25 eV along a, 3.52 eV along b and 3.32 eV along c.", "Up to 10 eV, the mean ε₂, smoothed by 0.1 eV, has a peak of 8.8 at 6.0 eV.", "Sunlight (AM1.5G) offers 1.3 mA/cm² above the band gap of 3.10 eV, of which a film 500 nm thick on a mirror, with no reflection at its front, absorbs 0.9 by direct transitions. With only the radiative loss of a perfect absorber with that gap, a film's efficiency would be 2.3%.", "Spin–orbit coupling, which is left out, narrows the band gap by 0.09 eV, and may move the onsets by as much."]}, "run_times": {"this_property": ["HSE06 single point with band energies (36 atoms, 4 k-points, bands at 4 k-points): 53 s on 32 vCPUs (Intel Xeon).", "r²SCAN+rVV10 single point with independent-particle optics (36 atoms, 24 k-points, 477 bands, k·p interpolation between the k-points): 5.0 min on 16 vCPUs (Intel Xeon).", "r²SCAN+rVV10 single point with independent-particle optics (36 atoms, 24 k-points, 1 k-point for the optics, 139 empty bands): 2.6 min on 16 vCPUs (Intel Xeon).", "Together these used 2.5 vCPU-hours."]}}